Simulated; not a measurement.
{"formula": "WOCl4", "space_group": "I4", "property": "the optical frequencies, with the atoms that move in each", "method": {"name": "lattice dynamics at Γ, starting from the crystal as relaxed in HSEsol", "program": "our DFT code", "run_in": "HSEsol", "as_run": ["Our DFT code calculated the vibrations at Γ by perturbation theory in HSEsol, for the relaxed crystal. The force constants come from a coarser k-mesh than usual, and are corrected by the change that r²SCAN shows between the two."], "in_general": "The harmonic frequencies at the zone centre of the primitive cell are calculated in the ground state's own method and magnetic order, for a metal or an insulator. They leave out the longitudinal shift, anharmonicity and the rest of the zone, so they can't show that a crystal is stable. Against 15 or more crystals' measurements, r²SCAN's and HSE06's highest frequency was typically 2 or 3% off, more if soft. Our DFT code gives the force constants, or VASP the forces on displaced atoms, from which our own scripts take them. The scripts impose the crystal's symmetry and the acoustic sum rule, and find the modes."}, "notes": ["Our DFT code calculated the vibrations at Γ by perturbation theory in HSEsol, for the relaxed crystal. The force constants come from a coarser k-mesh than usual, and are corrected by the change that r²SCAN shows between the two."], "values": {"lowest_optical_vibration_at_Γ_in_cm⁻¹": 44, "highest_vibration_at_Γ_without_the_longitudinal_shift_in_cm⁻¹": 865}, "structure": {"cell": {"a": 8.928, "c": 3.902}, "sites": [["W", "2a", 0, 0, 0], ["O", "2a", 0, 0, 0.4388], ["Cl", "8c", 0.0633, 0.7559, 0.9206]], "relaxed_in": "HSEsol", "starting_structure": "a measured one from the Crystallography Open Database"}, "notes_on_the_results": {"notes": ["Optical vibrations at Γ in cm⁻¹, each with the element that has the largest share of its kinetic energy: 44 (100% Cl), 102 (100% Cl), 123 (×2, 91% Cl), 135 (×2, 88% Cl), 171 (60% Cl), 212 (100% Cl), 334 (100% Cl), 346 (×2, 82% O), 373 (×2, 77% Cl), 409 (98% Cl), 865 (94% O). In a polar crystal these are the transverse frequencies.", "Each element's frequency in cm⁻¹, if one of its atoms moved in every primitive cell, all in step, with the other atoms held, as a root mean square over sites and directions: W 217, O 554 and Cl 230. That leaves out the forces between an atom and its own copies, the nearest 3.9 Å away, so an atom that moved alone could be far faster. The root mean square of all the frequencies at Γ, with the three acoustic ones as zero, is 307 cm⁻¹."]}, "run_times": {"this_calculation": ["Our DFT code, HSEsol DFPT Γ-point phonons with their ground state (6 atoms, 81 k-points): 10 min on 16 vCPUs (Intel Xeon).", "Our DFT code, r²SCAN DFPT Γ-point phonons with their ground state, 2 runs (6 atoms): 25 s (81 k-points) and 51 s (160 k-points) on 16 vCPUs (AMD EPYC).", "Together these used 3.0 vCPU-hours."]}}